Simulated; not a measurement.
{"capacitor": "A film of wurtzite Al₀.₆₇Sc₀.₃₃N (0001), 8 cation planes thick, at the polar bulk's lattice, between Ta-ended TaN(111) electrodes", "model": "It's a periodic stack at 0 K, which starts as one domain with abrupt, coherent interfaces, though the search may move their outermost anions. One slab of the electrode joins the film's top to the next image's bottom, which shorts the capacitor. The cell's area is 27.6 Å², each plane has 3 of the film's cations, and the electrodes are strained onto it. The alloy is one ordered arrangement, with the same composition in every layer, and its rarer cations in zigzag chains of neighbours across the film, so its gap can differ from a random alloy's. Unless a change is named, the film starts stoichiometric, in whole bilayers. Polarisation is counted from the flat, layered form's, so it points to the metal-polar face.", "method": "Plane-wave PAW DFT in VASP 6.6.1 at 520 eV, with 6 irreducible k-points, Gaussian smearing of 0.15 eV and no spin. For each face the learned potential PET-MAD proposed structures, from a basin-hopping search of the registry and the outermost atoms' places, at one orientation of the electrode. Where it found several low ones, they were ranked by three DFT steps each, in a film of 6 cation planes whose middle was held as in the bulk. The whole stack's atoms and its third cell vector were then relaxed in r²SCAN+rVV10, with PET-MAD proposing the steps. Every other method is a single point on that structure. A barrier is the distance from the Fermi level to the film's band edge, extrapolated to its outermost cations along the straight line of the electrostatic potential at its middle's atoms, whose slope is the field. In a polar (001) fluorite that line is fitted with a tail from each face, which falls to 31% a plane, so its field is the one that the middle would have without the faces' distortions. r²SCAN+rVV10's edges are those of a crystal that repeats the film's middle, on a Γ-centred mesh and without spin–orbit coupling. Each other method's edges are those, moved by its difference from r²SCAN+rVV10 in the bulk. r²SCAN+rVV10, PBEsol, LDA and RPBE, whose gaps are too small, are each self-consistent in the whole stack, as is TASK, whose gap is wider. The values with HSE06's edges keep r²SCAN+rVV10's potential and Fermi level in the stack. The polarisation is the Berry phase of the crystal that repeats the middle, and the displacement field adds the electrons' response to the film's field, by PBEsol's optical permittivity. A layer's offset is null where it lacks a fifth or more of the bulk's anions. A contact is a pair within 1.2 times the sum of its covalent radii, and isn't a bond where anions lie between two metals.", "known_errors": "These ideal interfaces miss our marks against measured ones, which are rough, oxidised and full of defects. Our 52 barriers with HSE06's edges are a mean of 0.6 eV (28%) off, counting three that we couldn't calculate as wholly wrong, and their changes between electrodes 0.47 eV (94%), with 71% of signs right. In GaN the Fermi level always came out too near the valence band, by up to 1.2 eV. In our own tests, HSE06 in the whole stack differed from its edges alone by a mean of 0.15 eV, and by up to 0.7 (25%). An electrode twice as thick moved two stacks' barriers by up to 0.07 eV (3%), and Quantum ESPRESSO matched VASP's PBEsol barriers to a mean of 0.01 eV (under 1%). The barriers' changes on switching also miss our mark. Eight are a mean of 0.7 eV (130%) from measured ones, which is worse than guessing no change. SrRuO₃'s screening length on BaTiO₃ is 2.1 and 3.4 times two measured ones. An electrode twice as thick moved two stacks' changes by 0.05 eV (14 and 10%). Faces of nearly the same energy can have very different barriers, and the search can miss a lower one. Between HfO₂, Hf₀.₅Zr₀.₅O₂ and ZrO₂ on one electrode, beyond the usual shift between those films, 30% of the barriers differed by over 0.25 eV (14% of their mean), and the worst by 2.5 eV, which can reverse the change on switching. So such a difference may come from the face that was found, and not from the film or electrode.", "doubts": ["The electrode is strained by up to 5.4%.", "Some of these results are doubtful; see the notes after them."], "the_film's_bulk": {"lattice": "stress-free", "atoms_in_its_cell": 12, "that_cell's_r²SCAN+rVV10_edges_A": [5.636, 5.657, 4.96], "angles_deg": [90.0, 90.0, 119.9], "gaps_eV": {"r²SCAN+rVV10": 3.28, "PBEsol": 2.8, "LDA": 2.75, "RPBE": 2.94, "TASK": 3.93, "HSE06": 4.2}, "the_polar_phase's_r²SCAN+rVV10_polarisation_across_the_film_uC_per_cm2": 106.3, "its_PBEsol_optical_permittivity": 5.7}, "the_electrodes": {"crystal": "rock-salt TaN", "face": "Ta-ended TaN(111)", "r²SCAN+rVV10_bulk_a_b_c_A": [4.387, 4.387, 4.387], "principal_strains_to_fit_the_film_percent": [5.4, 4.9], "atomic_planes": 7, "atoms_in_its_first_plane": {"Ta": 3}}, "on_switching": {"about": "The downward state is the upward one inverted. Each polarity has its own lowest interfaces, so these include any change in their bonding or registry, which a real electrode may not follow. The effective screening length is ε₀ times the barrier's change over the displacement field's, and is negative where that bonding outweighs the imperfect screening."}, "polarised_upwards": {"outcome": "It stays polar, with 95% of the bulk's polarisation across its middle.", "between_the_outermost_cation_planes_A": 17.24, "r²SCAN+rVV10_in_the_middle": {"upward_polarisation_of_its_structure_at_no_field_uC_per_cm2": 101.2, "upward_displacement_field_uC_per_cm2": 99.0, "strain_across_the_film_percent": -0.6}, "r²SCAN+rVV10_cation_planes_from_the_bottom": {"height_A": [0.0, 2.48, 4.94, 7.41, 9.88, 12.35, 14.82, 17.24], "cations'_offset_above_their_layer's_anions_A": [0.46, 0.48, 0.47, 0.47, 0.48, 0.48, 0.47, 0.44], "that_offset_in_the_bulk_A": [0.5, 0.5, 0.5, 0.5, 0.5, 0.5, 0.5, 0.5], "states_at_the_Fermi_level_per_eV_and_cation": [0.032, 0.0035, 0.00042, 7.5e-05, 0.0002, 0.0013, 0.0074, 0.031], "cations'_mean_Bader_charge_e": [2.19, 2.23, 2.23, 2.23, 2.23, 2.23, 2.22, 1.68]}, "r²SCAN+rVV10_interfaces": {"bottom": {"outermost_cations_to_the_electrode's_first_plane_A": 2.53, "that_plane's_buckling_A": 0.03, "outermost_non-metals'_heights_beyond_those_cations_A": {"N": [0.33, 0.51, 0.53]}, "contacts_from_the_film_to_the_electrode": [{"pair": "N–Ta", "per_nm2": 10.9, "shortest_and_mean_A": [2.03, 2.09]}, {"pair": "Al–Ta", "per_nm2": 21.7, "shortest_and_mean_A": [3.04, 3.18]}, {"pair": "Sc–Ta", "per_nm2": 10.9, "shortest_and_mean_A": [3.06, 3.12]}], "Bader_charge_of_the_electrode's_nearer_half_e_per_nm2": 3.77, "outermost_non-metals'_mean_Bader_charges_e": {"N": -2.09}, "search": "PET-MAD relaxed 192 structures, and DFT tried 2. In J/m² over the chosen one they had 0.00, 0.07 in r²SCAN+rVV10, roughly, and 0.00, 0.01 on PET-MAD."}, "top": {"outermost_cations_to_the_electrode's_first_plane_A": 2.22, "that_plane's_buckling_A": 0.3, "outermost_non-metals'_heights_beyond_those_cations_A": {"N": [-0.62, -0.39, -0.31]}, "contacts_from_the_film_to_the_electrode": [{"pair": "N–Ta", "per_nm2": 7.2, "shortest_and_mean_A": [2.42, 2.48]}, {"pair": "Al–Ta", "per_nm2": 21.7, "shortest_and_mean_A": [2.78, 2.84]}, {"pair": "Sc–Ta", "per_nm2": 10.9, "shortest_and_mean_A": [3.0, 3.06]}], "Bader_charge_of_the_electrode's_nearer_half_e_per_nm2": 1.25, "outermost_non-metals'_mean_Bader_charges_e": {"N": -2.23}, "search": "Of 192 structures relaxed on PET-MAD, no other was distinct and low enough to try in DFT."}}, "r²SCAN+rVV10_structure": {"formula": "N33Sc8Al16Ta12", "cell_A": [[5.636, 0.0, 0.0], [-2.818, 4.905, 0.0], [1.025, 1.453, 29.167]]}}, "notes_on_the_results": {"doubts": ["In this stack, in r²SCAN+rVV10 a band edge at a face is within 0.3 eV of the Fermi level or past it, so carriers may spill into the film and screen it more than they would with the true gap."]}, "run_times": ["r²SCAN+rVV10 relaxation of the film's bulk crystal in VASP (12 atoms): 1,844 s on 32 vCPUs (AMD EPYC).", "r²SCAN+rVV10, PBEsol, LDA, RPBE, TASK band edges of the film's bulk crystal in VASP (12 atoms): 82 s on 32 vCPUs (Intel Xeon).", "HSE06 band edges of the film's bulk crystal in VASP (12 atoms): 927 s on 32 vCPUs (AMD EPYC).", "r²SCAN+rVV10 Berry phases and PBEsol optical permittivity of the film's bulk crystal in VASP (12 atoms): 672 s on 32 vCPUs (AMD EPYC).", "r²SCAN+rVV10 relaxation of an electrode's bulk crystal in VASP (8 atoms): 528 s on 16 vCPUs (AMD EPYC).", "search for an interface's structure with the learned potential PET-MAD, 2 runs (45 atoms): 162 to 236 s each on 32 vCPUs (AMD EPYC, Intel Xeon).", "first relaxation of a capacitor with the learned potential PET-MAD, 3 runs (57 to 69 atoms): 15 to 21 s each on 8 vCPUs (AMD EPYC, Intel Xeon).", "r²SCAN+rVV10 relaxation of a capacitor in VASP, with steps from PET-MAD, 3 runs (57 to 69 atoms): 886 to 1,911 s each on 32 vCPUs (AMD EPYC, Intel Xeon).", "r²SCAN+rVV10 single point of a capacitor in VASP, with Bader charges by critic2 (69 atoms): 299 s on 32 vCPUs (Intel Xeon).", "PBEsol, LDA, RPBE single points of a capacitor in VASP (69 atoms): 641 s on 32 vCPUs (Intel Xeon).", "PBEsol single point of a capacitor in VASP (69 atoms): 360 s on 32 vCPUs (AMD EPYC).", "r²SCAN+rVV10 single point of a capacitor with spin in VASP (69 atoms): 830 s on 32 vCPUs (AMD EPYC).", "TASK single point of a capacitor in VASP (69 atoms): 516 s on 32 vCPUs (AMD EPYC).", "r²SCAN+rVV10 band edges and Berry phase of a crystal that repeats the film's middle in VASP (12 atoms): 85 s on 32 vCPUs (AMD EPYC)."]}